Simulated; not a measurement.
{"series": "Core levels after adsorption of GaEt3 on β-Si₃N₄(0001)", "what_changes": "how the surface is ended", "about": "These values are gathered from the members' own records, and the series may have further members that aren't given here. A pair of members is compared in the methods that have both. The methods disagree on it if two put it in opposite orders, each by more than any stated margin, and it's otherwise too close to tell if one is within that margin. Signs are counted likewise. A percentage is null where the mean size is within the margin. Agreement between methods doesn't show that they're right.", "quantities": [{"quantity": "Ga 2p3/2 binding energy from the clean face's vacuum level, in eV", "methods_and_checks": ["Plane-wave PAW DFT in VASP 6.6.1, as the difference of total energies with and without a core hole, corrected on a surface for the hole's periodic images. Each functional takes the same structure, which r²SCAN+rVV10 in our DFT code relaxed, mostly from a learned potential's proposal. Each element's binding energies are tied to one measured line, so the functionals' agreement on their size shows little, and it's their changes between members that test them. The runs have a frozen core, and on our test molecules r²SCAN's 2p shifts of Al, Si, P and S were on average 6 to 7% larger than all-electron PySCF's, by up to 0.6 eV, and some metals' were off by as large a share or more. A small shift whose initial- and final-state parts nearly cancel can be off by a larger one. A member with unlike atoms of an element gives the sort that its note names. Unless the quantity names an element, that atom can be of another element from one member to the next, as the one that binds comes first. Outside metals each face has its own zero, its vacuum level, so a change of binding energy between faces includes that of their potentials, and spectra wouldn't show it as it stands. Members can differ in their site and coverage, and their own records have the known errors."], "members": [{"member": "bare β-Si₃N₄(0001)", "note": "2p3/2 of Ga in GaEt3, bonded to 2 C, and to N of the surface; its own record has a doubt; its sort is unchecked against measurements", "r²SCAN": 1123.31, "HSE06": 1123.34, "PBEsol": 1123.16}, {"member": "β-Si₃N₄(0001) with 6.0 NH₂ and 6.0 NH per nm²", "note": "2p3/2 of Ga in GaEt3, bonded to 3 C, and to N of the surface; its sort is unchecked against measurements", "r²SCAN": 1119.83, "HSE06": 1119.81, "PBEsol": 1119.71}, {"member": "β-Si₃N₄(0001) with 6.0 OH and 6.0 NH per nm²", "note": "2p3/2 of Ga in GaEt3, bonded to 3 C, and to O of the surface; its sort is unchecked against measurements", "r²SCAN": 1121.54, "HSE06": 1121.53, "PBEsol": 1121.41}], "agreement": {"margin": 0.1, "all methods": {"on_each_member's_sign": {"agree": 3, "disagree": 0}, "on_each_pair's_order": {"agree": 3, "disagree": 0}}, "HSE06 against r²SCAN": {"on_each_member's_sign": {"agree": 3, "disagree": 0}, "on_each_pair's_order": {"agree": 3, "disagree": 0}, "mean_difference": 0.0, "mean_absolute_difference_as_percent_of_the_mean_size": 0.0, "mean_absolute_difference_in_changes_between_members_as_percent_of_their_mean_size": 1.4}, "PBEsol against r²SCAN": {"on_each_member's_sign": {"agree": 3, "disagree": 0}, "on_each_pair's_order": {"agree": 3, "disagree": 0}, "mean_difference": -0.133, "mean_absolute_difference_as_percent_of_the_mean_size": 0.0, "mean_absolute_difference_in_changes_between_members_as_percent_of_their_mean_size": 0.9}}}, {"quantity": "shift from free GaEt3's Ga bonded to 3 C, in eV", "methods_and_checks": ["Plane-wave PAW DFT in VASP 6.6.1, as the difference of total energies with and without a core hole, corrected on a surface for the hole's periodic images. Each functional takes the same structure, which r²SCAN+rVV10 in our DFT code relaxed, mostly from a learned potential's proposal. Each element's binding energies are tied to one measured line, so the functionals' agreement on their size shows little, and it's their changes between members that test them. The runs have a frozen core, and on our test molecules r²SCAN's 2p shifts of Al, Si, P and S were on average 6 to 7% larger than all-electron PySCF's, by up to 0.6 eV, and some metals' were off by as large a share or more. A small shift whose initial- and final-state parts nearly cancel can be off by a larger one. A member with unlike atoms of an element gives the sort that its note names. Unless the quantity names an element, that atom can be of another element from one member to the next, as the one that binds comes first. Outside metals each face has its own zero, its vacuum level, so a change of binding energy between faces includes that of their potentials, and spectra wouldn't show it as it stands. Members can differ in their site and coverage, and their own records have the known errors."], "members": [{"member": "bare β-Si₃N₄(0001)", "note": "2p3/2 of Ga in GaEt3, bonded to 2 C, and to N of the surface; counted from free GaEt3's Ga bonded to 3 C; its own record has a doubt; its sort is unchecked against measurements", "r²SCAN": 0.55, "HSE06": 0.57, "PBEsol": 0.49}, {"member": "β-Si₃N₄(0001) with 6.0 NH₂ and 6.0 NH per nm²", "note": "2p3/2 of Ga in GaEt3, bonded to 3 C, and to N of the surface; counted from free GaEt3's Ga bonded to 3 C; its sort is unchecked against measurements", "r²SCAN": -2.93, "HSE06": -2.96, "PBEsol": -2.95}, {"member": "β-Si₃N₄(0001) with 6.0 OH and 6.0 NH per nm²", "note": "2p3/2 of Ga in GaEt3, bonded to 3 C, and to O of the surface; counted from free GaEt3's Ga bonded to 3 C; its sort is unchecked against measurements", "r²SCAN": -1.22, "HSE06": -1.23, "PBEsol": -1.25}], "agreement": {"margin": 0.1, "all methods": {"on_each_member's_sign": {"agree": 3, "disagree": 0}, "on_each_pair's_order": {"agree": 3, "disagree": 0}}, "HSE06 against r²SCAN": {"on_each_member's_sign": {"agree": 3, "disagree": 0}, "on_each_pair's_order": {"agree": 3, "disagree": 0}, "mean_difference": -0.00667, "mean_absolute_difference_as_percent_of_the_mean_size": 1.3, "mean_absolute_difference_in_changes_between_members_as_percent_of_their_mean_size": 1.4}, "PBEsol against r²SCAN": {"on_each_member's_sign": {"agree": 3, "disagree": 0}, "on_each_pair's_order": {"agree": 3, "disagree": 0}, "mean_difference": -0.0367, "mean_absolute_difference_as_percent_of_the_mean_size": 2.3, "mean_absolute_difference_in_changes_between_members_as_percent_of_their_mean_size": 1.1}}}, {"quantity": "C 1s binding energy from the clean face's vacuum level, in eV", "methods_and_checks": ["Plane-wave PAW DFT in VASP 6.6.1, as the difference of total energies with and without a core hole, corrected on a surface for the hole's periodic images. Each functional takes the same structure, which r²SCAN+rVV10 in our DFT code relaxed, mostly from a learned potential's proposal. Each element's binding energies are tied to one measured line, so the functionals' agreement on their size shows little, and it's their changes between members that test them. The runs have a frozen core, and on our test molecules r²SCAN's 2p shifts of Al, Si, P and S were on average 6 to 7% larger than all-electron PySCF's, by up to 0.6 eV, and some metals' were off by as large a share or more. A small shift whose initial- and final-state parts nearly cancel can be off by a larger one. A member with unlike atoms of an element gives the sort that its note names. Unless the quantity names an element, that atom can be of another element from one member to the next, as the one that binds comes first. Outside metals each face has its own zero, its vacuum level, so a change of binding energy between faces includes that of their potentials, and spectra wouldn't show it as it stands. Members can differ in their site and coverage, and their own records have the known errors."], "members": [{"member": "bare β-Si₃N₄(0001)", "note": "1s of C in GaEt3, bonded to 2 H and C, and to Si of the surface; its own record has a doubt; its sort is unchecked against measurements", "r²SCAN": 290.08, "HSE06": 290.12, "PBEsol": 290.16}, {"member": "β-Si₃N₄(0001) with 6.0 NH₂ and 6.0 NH per nm²", "note": "1s of C in GaEt3, bonded to 2 H, C and Ga; its sort is unchecked against measurements", "r²SCAN": 287.3, "HSE06": 287.31, "PBEsol": 287.41}, {"member": "β-Si₃N₄(0001) with 6.0 OH and 6.0 NH per nm²", "note": "1s of C in GaEt3, bonded to 2 H, C and Ga; its sort is unchecked against measurements", "r²SCAN": 288.61, "HSE06": 288.63, "PBEsol": 288.7}], "agreement": {"margin": 0.1, "all methods": {"on_each_member's_sign": {"agree": 3, "disagree": 0}, "on_each_pair's_order": {"agree": 3, "disagree": 0}}, "HSE06 against r²SCAN": {"on_each_member's_sign": {"agree": 3, "disagree": 0}, "on_each_pair's_order": {"agree": 3, "disagree": 0}, "mean_difference": 0.0233, "mean_absolute_difference_as_percent_of_the_mean_size": 0.0, "mean_absolute_difference_in_changes_between_members_as_percent_of_their_mean_size": 1.1}, "PBEsol against r²SCAN": {"on_each_member's_sign": {"agree": 3, "disagree": 0}, "on_each_pair's_order": {"agree": 3, "disagree": 0}, "mean_difference": 0.0933, "mean_absolute_difference_as_percent_of_the_mean_size": 0.0, "mean_absolute_difference_in_changes_between_members_as_percent_of_their_mean_size": 1.1}}}, {"quantity": "shift from free GaEt3's C bonded to 2 H, C and Ga, in eV", "methods_and_checks": ["Plane-wave PAW DFT in VASP 6.6.1, as the difference of total energies with and without a core hole, corrected on a surface for the hole's periodic images. Each functional takes the same structure, which r²SCAN+rVV10 in our DFT code relaxed, mostly from a learned potential's proposal. Each element's binding energies are tied to one measured line, so the functionals' agreement on their size shows little, and it's their changes between members that test them. The runs have a frozen core, and on our test molecules r²SCAN's 2p shifts of Al, Si, P and S were on average 6 to 7% larger than all-electron PySCF's, by up to 0.6 eV, and some metals' were off by as large a share or more. A small shift whose initial- and final-state parts nearly cancel can be off by a larger one. A member with unlike atoms of an element gives the sort that its note names. Unless the quantity names an element, that atom can be of another element from one member to the next, as the one that binds comes first. Outside metals each face has its own zero, its vacuum level, so a change of binding energy between faces includes that of their potentials, and spectra wouldn't show it as it stands. Members can differ in their site and coverage, and their own records have the known errors."], "members": [{"member": "bare β-Si₃N₄(0001)", "note": "1s of C in GaEt3, bonded to 2 H and C, and to Si of the surface; counted from free GaEt3's C bonded to 2 H, C and Ga; its own record has a doubt; its sort is unchecked against measurements", "r²SCAN": 0.6, "HSE06": 0.61, "PBEsol": 0.55}, {"member": "β-Si₃N₄(0001) with 6.0 NH₂ and 6.0 NH per nm²", "note": "1s of C in GaEt3, bonded to 2 H, C and Ga; counted from free GaEt3's C bonded to 2 H, C and Ga; its sort is unchecked against measurements", "r²SCAN": -2.18, "HSE06": -2.2, "PBEsol": -2.2}, {"member": "β-Si₃N₄(0001) with 6.0 OH and 6.0 NH per nm²", "note": "1s of C in GaEt3, bonded to 2 H, C and Ga; counted from free GaEt3's C bonded to 2 H, C and Ga; its sort is unchecked against measurements", "r²SCAN": -0.88, "HSE06": -0.89, "PBEsol": -0.9}], "agreement": {"margin": 0.1, "all methods": {"on_each_member's_sign": {"agree": 3, "disagree": 0}, "on_each_pair's_order": {"agree": 3, "disagree": 0}}, "HSE06 against r²SCAN": {"on_each_member's_sign": {"agree": 3, "disagree": 0}, "on_each_pair's_order": {"agree": 3, "disagree": 0}, "mean_difference": -0.00667, "mean_absolute_difference_as_percent_of_the_mean_size": 1.1, "mean_absolute_difference_in_changes_between_members_as_percent_of_their_mean_size": 1.1}, "PBEsol against r²SCAN": {"on_each_member's_sign": {"agree": 3, "disagree": 0}, "on_each_pair's_order": {"agree": 3, "disagree": 0}, "mean_difference": -0.03, "mean_absolute_difference_as_percent_of_the_mean_size": 2.5, "mean_absolute_difference_in_changes_between_members_as_percent_of_their_mean_size": 1.1}}}, {"quantity": "shift from free GaEt3's C bonded to 3 H and C, in eV", "methods_and_checks": ["Plane-wave PAW DFT in VASP 6.6.1, as the difference of total energies with and without a core hole, corrected on a surface for the hole's periodic images. Each functional takes the same structure, which r²SCAN+rVV10 in our DFT code relaxed, mostly from a learned potential's proposal. Each element's binding energies are tied to one measured line, so the functionals' agreement on their size shows little, and it's their changes between members that test them. The runs have a frozen core, and on our test molecules r²SCAN's 2p shifts of Al, Si, P and S were on average 6 to 7% larger than all-electron PySCF's, by up to 0.6 eV, and some metals' were off by as large a share or more. A small shift whose initial- and final-state parts nearly cancel can be off by a larger one. A member with unlike atoms of an element gives the sort that its note names. Unless the quantity names an element, that atom can be of another element from one member to the next, as the one that binds comes first. Outside metals each face has its own zero, its vacuum level, so a change of binding energy between faces includes that of their potentials, and spectra wouldn't show it as it stands. Members can differ in their site and coverage, and their own records have the known errors."], "members": [{"member": "bare β-Si₃N₄(0001)", "note": "1s of C in GaEt3, bonded to 3 H and C; only 2 of the 3 such atoms; the mean of 1 at 0.52 and 1 at 0.91 in r²SCAN; counted from free GaEt3's C bonded to 3 H and C; its own record has a doubt; its sort is unchecked against measurements", "r²SCAN": 0.72, "HSE06": 0.76, "PBEsol": 0.64}, {"member": "β-Si₃N₄(0001) with 6.0 NH₂ and 6.0 NH per nm²", "note": "1s of C in GaEt3, bonded to 3 H and C; counted from free GaEt3's C bonded to 3 H and C; its sort is unchecked against measurements", "r²SCAN": -1.88, "HSE06": -1.89, "PBEsol": -1.9}, {"member": "β-Si₃N₄(0001) with 6.0 OH and 6.0 NH per nm²", "note": "1s of C in GaEt3, bonded to 3 H and C; the mean of 1 at -1.03 and 2 at -0.79 in r²SCAN; counted from free GaEt3's C bonded to 3 H and C; its sort is unchecked against measurements", "r²SCAN": -0.87, "HSE06": -0.88, "PBEsol": -0.9}], "agreement": {"margin": 0.1, "all methods": {"on_each_member's_sign": {"agree": 3, "disagree": 0}, "on_each_pair's_order": {"agree": 3, "disagree": 0}}, "HSE06 against r²SCAN": {"on_each_member's_sign": {"agree": 3, "disagree": 0}, "on_each_pair's_order": {"agree": 3, "disagree": 0}, "mean_difference": 0.00667, "mean_absolute_difference_as_percent_of_the_mean_size": 1.7, "mean_absolute_difference_in_changes_between_members_as_percent_of_their_mean_size": 1.9}, "PBEsol against r²SCAN": {"on_each_member's_sign": {"agree": 3, "disagree": 0}, "on_each_pair's_order": {"agree": 3, "disagree": 0}, "mean_difference": -0.0433, "mean_absolute_difference_as_percent_of_the_mean_size": 3.7, "mean_absolute_difference_in_changes_between_members_as_percent_of_their_mean_size": 2.3}}}, {"quantity": "shift from the substrate's own line, of a surface atom that the species has changed, in eV", "methods_and_checks": ["Plane-wave PAW DFT in VASP 6.6.1, as the difference of total energies with and without a core hole, corrected on a surface for the hole's periodic images. Each functional takes the same structure, which r²SCAN+rVV10 in our DFT code relaxed, mostly from a learned potential's proposal. Each element's binding energies are tied to one measured line, so the functionals' agreement on their size shows little, and it's their changes between members that test them. The runs have a frozen core, and on our test molecules r²SCAN's 2p shifts of Al, Si, P and S were on average 6 to 7% larger than all-electron PySCF's, by up to 0.6 eV, and some metals' were off by as large a share or more. A small shift whose initial- and final-state parts nearly cancel can be off by a larger one. A member with unlike atoms of an element gives the sort that its note names. Unless the quantity names an element, that atom can be of another element from one member to the next, as the one that binds comes first. Outside metals each face has its own zero, its vacuum level, so a change of binding energy between faces includes that of their potentials, and spectra wouldn't show it as it stands. Members can differ in their site and coverage, and their own records have the known errors."], "members": [{"member": "bare β-Si₃N₄(0001)", "note": "2p3/2 of surface Si bonded to 3 N, and to C of the species; its own record has a doubt; its sort is unchecked against measurements", "r²SCAN": -0.69, "HSE06": -0.68, "PBEsol": -0.64}, {"member": "β-Si₃N₄(0001) with 6.0 NH₂ and 6.0 NH per nm²", "note": "1s of surface N bonded to 2 H and Si, and to Ga of the species; its sort is unchecked against measurements", "r²SCAN": 2.07, "HSE06": 2.08, "PBEsol": 1.9}], "agreement": {"margin": 0.1, "all methods": {"on_each_member's_sign": {"agree": 2, "disagree": 0}, "on_each_pair's_order": {"agree": 1, "disagree": 0}}, "HSE06 against r²SCAN": {"on_each_member's_sign": {"agree": 2, "disagree": 0}, "on_each_pair's_order": {"agree": 1, "disagree": 0}, "mean_difference": 0.01, "mean_absolute_difference_as_percent_of_the_mean_size": 0.7, "mean_absolute_difference_in_changes_between_members_as_percent_of_their_mean_size": 0.0}, "PBEsol against r²SCAN": {"on_each_member's_sign": {"agree": 2, "disagree": 0}, "on_each_pair's_order": {"agree": 1, "disagree": 0}, "mean_difference": -0.06, "mean_absolute_difference_as_percent_of_the_mean_size": 8.0, "mean_absolute_difference_in_changes_between_members_as_percent_of_their_mean_size": 8.0}}}]}